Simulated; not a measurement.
{"formula": "Li2SO4·H2O", "space_group": "P2_1", "property": "relaxed structure and ground state", "method": {"name": "r²SCANh", "program": "dft", "in_general": "The crystal is relaxed with density functional theory in a plane-wave PAW code, using r²SCANh, a hybrid of r²SCAN with a tenth of exact exchange, with spin. DFT starts from a learned potential's guess (PET-MAD or PET-OMat) where that lies near the starting structure, and from the starting structure too where the guess goes far. A few collinear magnetic orders are tried wherever a moment survives, and the relaxation keeps the starting symmetry unless such an order lowers it. All this is at 0 K, for perfectly ordered crystals, without zero-point energy, spin–orbit coupling, a Hubbard U or long-range dispersion forces. Here r²SCAN relaxes each crystal first and searches its magnetic orders. r²SCANh then relaxes it again on a coarser k-mesh, and its energy is corrected to the usual mesh by the change that r²SCAN shows between the two. That leaves an error of about 2 meV per atom in an insulator, and up to 20 in a metal. Where both functionals give a crystal no moments and a gap of over 0.15 eV, and r²SCAN shows that the coarser mesh displaces its structure, that is corrected in the same way."}, "values": {"volume_Å3_per_atom": 10.16, "density_g_per_cm3": 2.09, "formation_energy_eV_per_atom": -1.763, "band_gap_eV": 7.44, "least_direct_gap_eV": 7.44, "magnetic_order": "none"}, "structure": {"cell": {"a": 5.445, "b": 4.81, "c": 8.118, "beta": 107.09}, "sites": [["Li", "2a", 0.0591, 0, 0.3954], ["Li", "2a", 0.1958, 0.5097, 0.0067], ["H", "2a", 0.4708, 0.8922, 0.3147], ["H", "2a", 0.4932, 0.6341, 0.5488], ["S", "2a", 0.2089, 0.0122, 0.792], ["O", "2a", 0.0648, 0.1238, 0.6213], ["O", "2a", 0.1028, 0.1329, 0.924], ["O", "2a", 0.1762, 0.7072, 0.79], ["O", "2a", 0.4136, 0.9642, 0.4087], ["O", "2a", 0.4805, 0.0866, 0.829]], "relaxed_in": "r²SCANh", "starting_structure": "a measured one from the Crystallography Open Database", "before_relaxation": {"space_group": "P2_1", "cell": {"a": 5.454, "b": 4.857, "c": 8.173, "beta": 107.37}, "sites": [["Li", "2a", 0.0609, 0, 0.3943], ["Li", "2a", 0.1967, 0.5103, 0.0062], ["H", "2a", 0.4673, 0.9042, 0.3082], ["H", "2a", 0.4955, 0.643, 0.5634], ["S", "2a", 0.2076, 0.0134, 0.7922], ["O", "2a", 0.0662, 0.1273, 0.6217], ["O", "2a", 0.1003, 0.1364, 0.9217], ["O", "2a", 0.169, 0.7148, 0.7896], ["O", "2a", 0.4127, 0.9854, 0.397], ["O", "2a", 0.478, 0.0844, 0.8297]]}}, "measured": ["Measured at an unlisted temperature: a = 5.454 Å, b = 4.857 Å, c = 8.173 Å and β = 107.37° (Smith et al., The Journal of Chemical Physics, 1968; COD 1008190). The relaxed volume is 1.6% smaller. In the measured cell, the relaxed fractional coordinates put every atom within 0.13 Å of its measured place."], "notes_on_the_results": {"notes": ["Relaxed Li₂SO₄·H₂O: space group P2_1, 20 atoms in the primitive cell, 10.16 Å³ per atom, 2.09 g/cm³", "Neighbours: Li1 and Li2 have 4 O at 1.91 to 1.97 Å [LiO₄ tetrahedron, angles 102 to 121°]. H1 and H2 have 1 O at 0.97 Å, and face 1 O at 1.93 to 1.94 Å (O–H···O 151 to 155°). S has 4 O (1 at 1.46 and 3 at 1.48 Å). O1, O2 and O3 have 1 S at 1.48 Å and 2 Li at 1.92 to 1.97 Å. O4 has 2 H at 0.97 Å (109° apart) and 1 Li at 1.91 Å. O5 has 1 S at 1.46 Å and 1 Li at 1.91 Å. The shortest Li–Li distance is 3.12 Å.", "Formation energy: −1.763 eV per atom, from bcc Li (space group Im-3m), H₂ molecules, orthorhombic S₈ (space group Fddd) and O₂ molecules.", "Magnetism: no moments.", "r²SCAN had relaxed the crystal to 10.23 Å³ per atom.", "Band gap (r²SCANh): 7.44 eV, direct, at Γ. On this structure r²SCAN's gap is 6.52 eV, and direct."]}, "run_times": {"this_calculation": ["r²SCAN single point, 2 runs (20 atoms): 4 s (18 k-points) and 23 s (48 k-points, spin-polarised) on 4 vCPUs (AMD EPYC).", "r²SCAN single point, 2 runs (20 atoms, 192 k-points): 4 to 5 s each on 16 vCPUs (AMD EPYC).", "r²SCAN relaxation (20 atoms, 48 k-points, 8 steps): 15 s on 16 vCPUs (AMD EPYC).", "r²SCANh relaxation (20 atoms, 18 k-points, 4 steps): 94 s on 16 vCPUs (AMD EPYC).", "r²SCAN single point with band energies (20 atoms, 48 k-points, bands at 112 k-points): 8 s on 16 vCPUs (AMD EPYC).", "r²SCAN single point with band energies (20 atoms, 48 k-points, bands at 5 k-points): 7 s on 4 vCPUs (AMD EPYC).", "r²SCANh single point (20 atoms, 24 k-points): 39 s on 16 vCPUs (Intel Xeon).", "Together these used 46 vCPU-minutes."]}}